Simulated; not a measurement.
{"fragment": "Al(C2H5)F", "formula": "AlC2H5F", "face": "γ-TiAl(110)", "about": "Part of a network of reactions for the thermal atomic layer deposition of TiAl on itself. The slab was cut from the crystal at rev-vdW-DF2's lattice (a = 2.808, c = 4.064 Å), and is 8.4 Å thick, with its lowest 57% of atoms held and Al outermost. Its indices are those of the usual four-atom cell, whose a is √2 times that one. In rev-vdW-DF2 it had the lowest surface energy, by only 1 to 3%, of 8 endings of 5 low-index faces that aren't polar, each in its smallest cell, at chemical potentials midway between those of the film's equilibria with its two neighbouring solids. In rev-vdW-DF2's tests of this slab with Cl, CO and an adatom, a finer k-mesh than the energies' moved an energy of adsorption by up to 0.02 eV (1.3%), a wider cell (where the site was the same) by 0.02 eV (1.4%), and more held layers by 0.09 eV (6.0%), where the percentages are of those energies' mean size. The film is taken to be this form of the crystal, though it may grow in another, or be amorphous. The clean slab has no moment in rev-vdW-DF2, but r²SCAN+rVV10 has a magnetic state that is 5 meV an atom lower, which isn't used.", "method": "Plane-wave PAW DFT. rev-vdW-DF2 made the structures and vibrations, from starts that learned potentials proposed, and r²SCAN+rVV10, optB88-vdW and RPBE are single points on those structures. optB88-vdW is close kin to rev-vdW-DF2, so their agreement shows little, and RPBE has no dispersion, so it binds large fragments too weakly. A star marks what is adsorbed. Each fragment is alone in its cell on a clean face, where a film that grows is crowded and rough. Energies are electronic, with no zero-point energy unless they say so. The slab is Al48Ti36, with its lowest 48 atoms held, in a cell of 1.37 nm² by 27.5 Å, with a dipole correction. Its k-mesh is 2×2 shifted for structures and 3×3 for energies, which are extrapolated from a Gaussian smearing of 0.2 eV. Each energy had a search for lower electronic states. rev-vdW-DF2's also tested for a magnet, and the other methods have spin only where it found one. Free molecules and solids were relaxed in rev-vdW-DF2 too, in cells and meshes of their own, and each method has one cutoff for them and the slab. Atoms count as bonded within 1.22 times the sum of their covalent radii plus 0.1 Å, and hollows of different stacking aren't told apart. Wavenumbers are with the slab held still, so by the reduced mass the stretch of a bond to one of its atoms is too low, by up to about half where that atom is much the lighter.", "search": "The learned potential PET-MAD relaxed 112 starts, which were made by docking it at random sites. It then tried 64 changes to the lowest. Another learned potential relaxed 144 more starts. DFT relaxed 5 of the proposed structures.", "known_errors": ["Against 9 binding energies of H, O and small molecules on Ru, Rh and Ir, derived from measurements, the mean absolute error was 0.33 eV (29% of the mean size) in rev-vdW-DF2, 0.49 (43%) in r²SCAN+rVV10, 0.33 (29%) in optB88-vdW and 0.29 (25%) in RPBE. In rev-vdW-DF2, all of them were too strong. RPBE's error is mostly that of NH₃ and two alkanes, which it binds too weakly or not at all. In rev-vdW-DF2, 7 differences between them of over 0.2 eV (0.61 on average) were 25% off, and 100% had the right sign. So rev-vdW-DF2 missed our pass mark (0.2 eV and 25%, with differences under 50% off and 85% right in sign). Trends between faces are barely tested. No measured case had a halogen, a precursor or a large ligand, or was on Mo or a compound.", "In all 26 whole reactions that were checked against tabulated enthalpies (of metal halides, carbonyls and RuO₄), all four methods put the way from the gaseous precursor to the film too far uphill, by a mean 1.6 to 1.9 eV a molecule (47% to 57% of the mean size). Their spread doesn't show this error, and how it's shared among the steps is unknown.", "A random 75 early fragments were searched again, about three times as hard and from another seed. In rev-vdW-DF2 that found a state over 0.1 eV lower (3% of a mean formation energy) in 6 of them, by at most 0.8 eV. The larger ones among them had had about 50 to 65 starts on PET-MAD, where later ones have 112."], "formation_energy_eV": {"reaction": "Al(solid) + 2 CH4(g) + HF(g) → Al(C2H5)F* + 2 H2(g)", "rev-vdW-DF2": -1.34, "r²SCAN+rVV10": -1.38, "optB88-vdW": -1.54, "RPBE": -0.57, "range": "0.97 eV, 80% of their mean size (0.20 eV without RPBE)", "signs": "agree"}, "in_rev-vdW-DF2": {"bonded": "Al to 4 Al and 1 Ti; F to 1 Al", "bonds_to_the_slab_Å": {"Al1–Ti(s)": [2.68], "Al1–Al(s)": [2.75, 2.89, 2.9, 3.06], "F9–Al(s)": [1.86]}, "own_bonds_Å": {"Al1–C2": 1.98, "C2–H3": 1.1, "C2–H4": 1.11, "C2–C5": 1.53, "C5–H6": 1.1, "C5–H7": 1.1, "C5–H8": 1.1, "Al1–F9": 1.89}, "bader_charge_e": -0.58, "bader_charges_e": {"Al1": 1.11, "C2": -0.65, "H3": -0.01, "H4": -0.01, "C5": 0.03, "H6": -0.04, "H7": -0.01, "H8": -0.02, "F9": -0.98}, "work_function_eV": {"clean": 4.29, "with_it": 4.29}, "d_band_centre_of_the_bonded_atoms_when_clean_eV": 1.13, "largest_move_of_a_slab_atom_Å": 0.2, "poses_and_their_eV_above_it_on_the_structures_mesh": [["Al to 4 Al and 1 Ti; F to 1 Al", 0.0], ["Al to 4 Al and 1 Ti; F to 1 Al", 0.02]], "structure_Å": "Al1 0.00 0.00 1.39; C2 0.59 0.52 3.21; H3 -0.32 0.81 3.75; H4 0.94 -0.41 3.69; C5 1.65 1.62 3.33; H6 2.59 1.35 2.82; H7 1.92 1.83 4.38; H8 1.31 2.57 2.89; F9 -1.45 -1.12 1.87; Ti(s) 0.08 0.15 -1.28; Al(s) 2.21 -1.25 0.00; Al(s) -2.07 -1.30 0.12; Al(s) 2.22 1.54 -0.04; Al(s) -1.98 1.57 -0.03"}, "run_times": ["a search for a fragment's poses with the learned potential PET-MAD (93 atoms): 675 s on 16 vCPUs (Intel Xeon).", "relaxations with a learned potential, and not DFT (93 atoms): 34 s on one shared H100.", "rev-vdW-DF2 relaxation of a slab, 6 runs (84 to 93 atoms): 24 to 331 s each on 16 vCPUs (AMD EPYC).", "rev-vdW-DF2 single point on a slab, with a search for lower electronic states, 3 runs (84 to 93 atoms): 22 to 1,366 s each on 16 vCPUs (AMD EPYC, Intel Xeon).", "r²SCAN+rVV10 single point on a slab, with a search for lower electronic states, 2 runs (84 to 93 atoms): 122 to 156 s each on 16 vCPUs (AMD EPYC).", "optB88-vdW single point on a slab, with a search for lower electronic states, 2 runs (84 to 93 atoms): 37 to 59 s each on 16 vCPUs (AMD EPYC).", "RPBE single point on a slab, with a search for lower electronic states, 2 runs (84 to 93 atoms): 27 to 53 s each on 16 vCPUs (AMD EPYC).", "rev-vdW-DF2 force constants of an adsorbate by finite differences in the DFT code, 2 runs (93 atoms): 380 to 522 s each on 16 vCPUs (AMD EPYC)."]}